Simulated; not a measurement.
{"formula": "Ni2Al3", "space_group": "P-3m1", "property": "relaxed structure and formation energy", "method": {"name": "r²SCAN", "program": "dft", "known_error": "On alloys and other crystals with few anions or none in our tests, it missed measured formation enthalpies by 0.05 eV per atom and volumes by 1.5% on average."}, "notes": ["A learned potential took the relaxation's first steps, and DFT finished it. No distortion of lower symmetry was looked for, except any that an order of spins or orbitals brings, so the crystal may be unstable against one.", "The hull is built from a list of measured and predicted phases of these elements, in the same method. Most of those were relaxed by a learned potential and then loosely by DFT, which in a few left the potential's cell as it was.", "In our tests the cohesive energies of 22 transition metals missed by 0.4 eV per atom on average, and a compound carries its elements' errors in proportion.", "The states at the Fermi level are averaged over about 0.1 eV.", "A label such as Al1 counts that element's sites, in the structure's order.", "The formation energy is relative to ferromagnetic fcc Ni and fcc Al.", "Our list of phases has no other structure of this formula, so none was compared."], "structure": {"cell": {"a": 4.007, "c": 4.861}, "sites": [["Ni", "2d", "1/3", "2/3", 0.1463], ["Al", "1a", 0, 0, 0], ["Al", "2d", "1/3", "2/3", 0.6483]], "relaxed_in": "r²SCAN", "before_relaxation": {"source": "a calculated one from the Materials Project", "space_group": "P-3m1", "cell": {"a": 3.994, "c": 4.881}, "sites": [["Ni", "2d", "1/3", "2/3", 0.1466], ["Al", "1a", 0, 0, 0], ["Al", "2d", "1/3", "2/3", 0.6481]]}}, "values": {"formation_energy_eV_per_atom": -0.64, "energy_above_hull_meV_per_atom": 0, "cohesive_energy_eV_per_atom": 4.66, "band_gap_eV": 0.0, "states_at_fermi_level_per_eV_per_atom": 0.23, "unenhanced_sommerfeld_coefficient_mJ_per_K2_per_mol_of_atoms": 0.55, "density_g_per_cm3": 4.87, "volume_Å3_per_atom": 13.52, "magnetic_order": "none", "dimensions_of_bonding": 3, "is_polar": false, "nearest_neighbours_Å": {"Ni–Al": 2.42}, "neighbours": {"Ni": "8 Al (4 at 2.42, 1 at 2.44 and 3 at 2.52 Å) and 3 Ni at 2.72 Å", "Al1": "6 Ni at 2.42 Å and 6 Al at 2.88 Å", "Al2": "5 Ni (1 at 2.42, 1 at 2.44 and 3 at 2.52 Å) and 6 Al (3 at 2.73 and 3 at 2.88 Å)"}, "lowest_mixture_of_other_formulas": [{"formula": "Ni3Al4", "space_group": "Ia-3d", "share_of_atoms": 0.84, "formation_energy_eV_per_atom": -0.654, "structure_is_from": "the Materials Project"}, {"formula": "NiAl3", "space_group": "Pnma", "share_of_atoms": 0.16, "formation_energy_eV_per_atom": -0.412, "structure_is_from": "the Materials Project"}], "energy_above_that_mixture_meV_per_atom": -25}, "measured": ["Measured: density 4.9 g/cm³.", "Measured: density 4.76 g/cm³ (hexagonal).", "Measured: formation enthalpy -282.42 kJ/mol (298 K).", "Measured: formation enthalpy -282.6 kJ/mol, or -0.5858 eV/atom (δ).", "Measured: formation enthalpy -282.6 kJ/mol (δ)."], "notes_on_the_results": {"notes": ["The relaxed crystal is itself among the listed phases, one from the Materials Project, and the Materials Project or the COD lists a sample in its space group.", "No lower state came from starting with parallel spins."]}, "run_times": {"relaxation_and_ground_state": ["r²SCAN single point, 5 runs (5 atoms): from 6 s (525 k-points, light settings) to 26 s (525 k-points, spin-polarised, light settings) on 4 vCPUs, summing to 70 s.", "r²SCAN relaxation (5 atoms, 648 k-points, 4 steps): 30 s on 4 vCPUs (AMD EPYC).", "r²SCAN single point with band energies (5 atoms, 800 k-points, bands at 376 k-points): 17 s on 4 vCPUs (Intel Xeon).", "Together these used 7.8 vCPU-minutes."]}}